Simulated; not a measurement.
{"guest": "Pd", "face": "IrSi(011)", "about": "Pd in place of Si, from the face inwards. That bears on whether it gathers at the face of a growing film of IrSi, or is buried in it. The face was cut from the crystal with a = 5.56, b = 3.29, c = 6.27 Å, with Si outermost.", "method": "Plane-wave PAW DFT in VASP 6.6.1, with its usual datasets at 450 eV. rev-vdW-DF2 made the structures, from the proposals of the learned potential PET-MAD. RPBE, BEEF-vdW and r²SCAN+rVV10 are single points on those, with all lengths scaled to each one's own lattice. The face is an ideal one, in a small cell with no other defect, and energies are electronic unless they say otherwise. The slab is Ir32Si32, 10.3 Å thick with its lowest 20 atoms held, in a cell of 0.79 nm² by 24.1 Å. Its k-mesh is 3×3 for structures and 4×4 shifted for energies, which are extrapolated from a Gaussian smearing of 0.2 eV, and have a dipole correction. The slab's runs have no spin, and each state was tested for a magnet from one start in rev-vdW-DF2. Against rev-vdW-DF2's, lengths are +0.6% in RPBE, +0.3% in BEEF-vdW, -0.5% in r²SCAN+rVV10. The guest is counted from solid Pd, and the atom that it replaces from solid Si, which needn't be in equilibrium with this compound.", "search": "One Si atom was replaced in each of 4 of its planes. At each site, PET-MAD relaxed 32 starts up to 1.5 Å off the site, and DFT the lowest one or two that stayed within 2.4 Å of it and left the other atoms on theirs. Any structure in which whole planes of the film had slid was set aside, even if lower, since these values are for the unfaulted film. The guest may be lower between the atoms, on top of the face, or where a neighbour has filled the site, none of which is sought here, and nor is any barrier.", "known_errors": ["Our check against measurements, mostly quoted ones, had only lone atoms in pure metals, with no halogen and only two on a lattice site. It added the interstitials' zero-point energies. For the deepest H's energy against the enthalpy of solution in the bulk, in 14 cases (H), rev-vdW-DF2 was off by a mean 0.11 eV (24% of their mean size), and by 21% in the changes between them, which met our mark. The first figure is 42% in RPBE, 52% in BEEF-vdW and 23% in r²SCAN+rVV10. For the face's state against the deepest, beside the enthalpy of segregation, in 15 cases (C, S, Si and H), rev-vdW-DF2 was off by a mean 0.29 eV (23% of their mean size), and by 56% in the changes between them, which missed our mark. The first figure is 25% in RPBE, 25% in BEEF-vdW and 30% in r²SCAN+rVV10. Those on a lattice site were off by 0.70 eV (50%) and 0.75 eV (79%), against measurements that we had marked beforehand as weak.", "In random samples, the differences between a case's states and tops moved by a mean 0.01 eV (1% of their mean size) and at most 0.10 eV, in 174 cases, with two more k-points each way in rev-vdW-DF2. Lone atoms' formation energies then moved by a mean 0.01 eV (1% of their mean size) and at most 0.14 eV, in 171 cases. The Bader charges' grid wasn't tested.", "Our DFT code, a second code with its own datasets, differed on the energies between states and tops by a mean 0.02 eV (1% of their mean size) and at most 0.14 eV, in 122 cases, and in r²SCAN+rVV10 by a mean 0.02 eV (1% of their mean size) and at most 0.15 eV, in 122 cases. It didn't repeat the formation energies.", "On lattice sites, a larger slab moved those differences in rev-vdW-DF2 by a mean 0.11 eV (13% of their mean size) and at most 0.53 eV, in 18 cases, and the formation energies by a mean 0.09 eV (5% of their mean size) and at most 0.59 eV, in 20 cases.", "Between the atoms, a larger slab moved those differences in rev-vdW-DF2 by a mean 0.08 eV (4% of their mean size) and at most 0.37 eV, in 9 cases, and the formation energies by a mean 0.05 eV (4% of their mean size) and at most 0.20 eV, in 9 cases.", "With three times the starts, on the same potential, 1 of 119 states and 1 of 15 tops were new or over 0.05 eV lower."], "sites": [{"site_under_the_outermost_atoms_Å": 0.0, "the_guest_lies": "in the site", "formation_energy_eV": {"rev-vdW-DF2": 1.91, "RPBE": 1.73, "BEEF-vdW": 1.65, "r²SCAN+rVV10": 2.05, "range": "0.40 eV, 22% of their mean size", "signs": "agree"}, "energy_over_that_at_4.5_Å_eV": {"rev-vdW-DF2": -1.11, "RPBE": -1.27, "BEEF-vdW": -1.47, "r²SCAN+rVV10": -1.28, "range": "0.36 eV, 28% of their mean size", "signs": "agree"}, "in_rev-vdW-DF2": {"move_off_the_site_Å": 0.5, "height_over_the_clean_face's_outermost_atoms_Å": 0.46, "nearest_neighbours_Å": {"Si": [2.59], "Ir": [2.64, 2.68, 2.72, 2.74]}, "bader_charge_e": -0.08, "largest_move_of_a_film_atom_Å": 0.28, "it_and_its_neighbours_Å": "Pd 0.00 0.00 0.46; Si -1.16 -1.37 -1.41; Ir -2.26 0.67 -0.73; Ir 1.18 -1.90 -1.02; Ir 2.38 0.61 -0.72; Ir -0.08 2.40 -0.84"}}, {"site_under_the_outermost_atoms_Å": 1.5, "the_guest_lies": "in the site", "formation_energy_eV": {"rev-vdW-DF2": 2.62, "RPBE": 2.59, "BEEF-vdW": 2.66, "r²SCAN+rVV10": 2.89, "range": "0.30 eV, 11% of their mean size", "signs": "agree"}, "energy_over_that_at_4.5_Å_eV": {"rev-vdW-DF2": -0.4, "RPBE": -0.41, "BEEF-vdW": -0.46, "r²SCAN+rVV10": -0.43, "range": "0.06 eV, 14% of their mean size", "signs": "agree"}, "in_rev-vdW-DF2": {"move_off_the_site_Å": 0.36, "height_over_the_clean_face's_outermost_atoms_Å": -1.61, "nearest_neighbours_Å": {"Si": [2.48, 2.99], "Ir": [2.6, 2.61, 2.62, 2.62, 2.65, 2.68]}, "bader_charge_e": -0.16, "largest_move_of_a_film_atom_Å": 0.51, "it_and_its_neighbours_Å": "Pd 0.00 0.00 -1.61; Si -1.27 -1.49 -0.08; Ir 0.98 -2.14 -0.52; Ir -0.67 -0.91 -3.96; Ir 2.26 0.43 -0.36; Ir -2.33 0.61 -0.56; Ir -0.19 2.45 -0.61; Ir 0.67 1.63 -3.63; Si -2.77 -0.44 -2.64"}}, {"site_under_the_outermost_atoms_Å": 2.7, "the_guest_lies": "in the site", "formation_energy_eV": {"rev-vdW-DF2": 3.16, "RPBE": 3.11, "BEEF-vdW": 3.07, "r²SCAN+rVV10": 3.36, "range": "0.29 eV, 9% of their mean size", "signs": "agree"}, "energy_over_that_at_4.5_Å_eV": {"rev-vdW-DF2": 0.14, "RPBE": 0.11, "BEEF-vdW": -0.05, "r²SCAN+rVV10": 0.04, "range": "0.19 eV, of values near zero", "signs": "differ"}, "in_rev-vdW-DF2": {"move_off_the_site_Å": 0.26, "height_over_the_clean_face's_outermost_atoms_Å": -2.4, "nearest_neighbours_Å": {"Ir": [2.6, 2.62, 2.68, 2.68, 2.69, 2.76], "Si": [2.61, 2.77, 2.84]}, "bader_charge_e": -0.12, "largest_move_of_a_film_atom_Å": 0.54, "it_and_its_neighbours_Å": "Pd 0.00 0.00 -2.40; Ir 0.19 1.33 -0.18; Si 2.35 0.77 -1.56; Ir 0.11 -2.36 -3.54; Ir -1.01 2.18 -3.60; Ir -1.14 -1.31 -0.35; Ir 2.24 -0.51 -3.80; Ir -2.35 -0.34 -3.81; Si 1.20 -0.85 -0.05; Si 1.19 1.60 -4.42"}}, {"site_under_the_outermost_atoms_Å": 4.5, "the_guest_lies": "in the site", "formation_energy_eV": {"rev-vdW-DF2": 3.02, "RPBE": 3.0, "BEEF-vdW": 3.12, "r²SCAN+rVV10": 3.32, "range": "0.32 eV, 10% of their mean size", "signs": "agree"}, "in_rev-vdW-DF2": {"move_off_the_site_Å": 0.58, "height_over_the_clean_face's_outermost_atoms_Å": -4.47, "nearest_neighbours_Å": {"Ir": [2.55, 2.58, 2.6, 2.65, 2.67, 2.7], "Si": [2.73, 3.05]}, "bader_charge_e": -0.08, "largest_move_of_a_film_atom_Å": 0.7, "it_and_its_neighbours_Å": "Pd 0.00 0.00 -4.47; Ir -0.71 -0.84 -6.77; Ir 0.99 -2.13 -3.41; Ir -2.32 0.54 -3.42; Ir -0.31 2.45 -3.51; Ir 2.32 0.44 -3.22; Ir 0.65 1.70 -6.46; Si -1.31 -1.51 -2.61; Si -2.83 -0.40 -5.54"}}], "doubts": ["Some of these results are doubtful; see the notes after them."], "notes_on_the_results": {"doubts": ["The state at 1.5 Å has a whole plane of the film shifted sideways by 0.3 Å, so its energy may depend on the slab's size.", "The state at 4.5 Å has a whole plane of the film shifted sideways by 0.5 Å, so its energy may depend on the slab's size."]}, "run_times": ["rev-vdW-DF2 single points on a crystal at several volumes in VASP, 3 runs (1 to 8 atoms): 374 to 931 s each on 16 vCPUs (AMD EPYC).", "RPBE single points on a crystal at several volumes in VASP, 3 runs (1 to 8 atoms): 23 to 225 s each on 16 vCPUs (AMD EPYC).", "BEEF-vdW single points on a crystal at several volumes in VASP, 3 runs (1 to 8 atoms): 225 to 875 s each on 16 vCPUs (AMD EPYC, Intel Xeon).", "r²SCAN+rVV10 single points on a crystal at several volumes in VASP, 3 runs (1 to 8 atoms): 84 to 589 s each on 16 vCPUs (AMD EPYC).", "a search with the learned potential PET-MAD, 5 runs (64 atoms): 78 to 109 s each on 16 vCPUs (AMD EPYC).", "rev-vdW-DF2 relaxation of a slab in VASP, with the learned potential PET-MAD choosing the steps, 7 runs (64 atoms): 792 to 1,583 s each on 16 vCPUs (AMD EPYC, Intel Xeon).", "rev-vdW-DF2 single point on a slab in VASP, with Bader's charges by critic2, 6 runs (64 atoms): 335 to 829 s each on 16 vCPUs (AMD EPYC).", "RPBE, BEEF-vdW and r²SCAN+rVV10 single points on a slab in VASP, 5 runs (64 atoms): 1,729 to 3,314 s each on 16 vCPUs (AMD EPYC).", "rev-vdW-DF2 test for spin in VASP, 5 runs (64 atoms): 1,184 to 1,411 s each on 16 vCPUs (AMD EPYC, Intel Xeon)."]}